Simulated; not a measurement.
{"material": "amorphous SiO₂/largely crystalline HfO₂ with an oxide layer of 50% Be and 50% Ho, at 10.9×10¹⁴ cations/cm²", "family": "thinner and thicker dipole layers between amorphous silica and largely crystalline hafnia", "design": {"dopant": "Ho", "codopant": "Be", "share": 50, "cations": 12}, "added_cations_1e14_per_cm2": {"Be": 5.44, "Ho": 5.44}, "method": "Learned potentials made this structure. NEP89 quenched the two films, and PET-MAD relaxed them, and then, with every mass set to 25 u, melted the middle of the stack at 5000 K, held it at 3200 K for 4.5 ps, cooled it to 1400 K in 9 ps and then to 100 K, and relaxed it. r²SCAN in our DFT code at 500 eV (PAW, Γ point, dipole correction) then relaxed it for up to 12 steps, towards 0.12 eV/Å. Atoms tagged 0 stayed where the potentials put them, and those tagged 2 moved as one body. The undoped stacks' and crystalline oxides' values were calculated beforehand in our DFT code, with the same PAW files. A threshold shift is the vacuum step of a blank, which is the same stack with a layer of HfO₂, less this stack's. The learned potential is poor for open 4f shells, so it melted Y in place of Ho, and only the DFT relaxation tells the two apart. There Ho is trivalent, with its 4f electrons held in the core, so their levels are left out of the gap. The blank's layer has as many cations as this one. What HSE06 adds to the blank is taken from a blank with eight. No cell was tested for whether bonds still join the silica to the hafnia.", "check_against_measurements": "At this dose the method failed its check. With La, Al and Y, mean shifts from the blank were 0.37 V off, where predicting no shift gives 0.29, though the three came out in the measured order. From the stack with no layer, which wasn't the check's zero, they were 0.20 V off. The measured values were interpolated or scaled from other doses, and the other elements and quantities are unchecked at this one. No measured shift was compared for Be. No measured shift was compared for Ho.", "limits": "There is no silicon channel, gate metal or fixed charge, and the layer was put at the interface by hand. The potentials have no explicit long-range electrostatics. PET-MAD's energies favour large dipoles more than r²SCAN's do, so it probably exaggerates differences between layers. The slab's free faces can set its gap. The melt's height is fixed by an assumed volume for each oxide, which the added thickness mostly repeats.", "note": "This is one small glass. Its step scatters from glass to glass by 0.6 to 1.2 V, depending on the layer, so only the mean of many is a prediction. A state's shares are as our DFT code divides it among the atoms, and another division would give other shares.", "caution": "Some of these results are doubtful; see the notes after them.", "zero_of_the_shifts": "The blank only adds HfO₂ to HfO₂, which should shift nothing, yet its vacuum step lies 0.41 ± 0.05 V from that of the stack with no layer, for an unknown cause. So the zero of these shifts is unsure by about that much, and those from the blank were mostly more negative than the measured ones. This layer's mean shift is negative from the blank and positive from the stack with no layer, so the calculation doesn't show which way it moves a threshold.", "threshold_shift_of_all_cells_V": {"mean": -0.375, "standard_error": 0.075, "cells": 128, "mean_from_the_stack_with_no_layer": 0.035}, "r2SCAN": {"vacuum_step_hafnia_less_silica_eV": -1.411, "slab_gap_eV": 4.323, "highest_filled_state_shares": {"Si": 0.0, "O": 0.93, "Hf": 0.04, "Be": 0.03, "Ho": 0.0}, "lowest_empty_state_shares": {"Si": 0.0, "O": 0.4, "Hf": 0.59, "Be": 0.0, "Ho": 0.0}, "threshold_shift_V": -0.351, "largest_force_left_eV_per_angstrom": 0.276, "dopants": {"Be": {"effective_coordination_number": 3.58, "oxygen_bond_angstrom": 1.621, "share_of_its_oxygens_on_Si": 0.38, "share_of_its_oxygens_on_Hf": 0.52}, "Ho": {"effective_coordination_number": 5.46, "oxygen_bond_angstrom": 2.259, "share_of_its_oxygens_on_Si": 0.55, "share_of_its_oxygens_on_Hf": 0.45}}, "Si_O_Si_bridges": 40, "oxygens_on_one_Si": 16, "O_O_bonds": 0}, "structure_from_the_learned_potentials": {"cell_angstrom": [10.5, 10.5, 29.0], "elements": "Si O O Si O O O O O O O O O O Si O O O O Si O Si O Si O O O Si O O Si O Si Si O O O O O Si O O Si Si Si Si Si O O O O O O Si Si O O O Si Si Si Si O O O O O O Si Si O O O O Hf O O Hf Hf O O Hf O O O O O Hf Hf O O Hf Hf O O Hf O O O O O Hf O O O Hf Hf Hf O O Hf O O O Hf O O O O O O O O Hf O Hf Hf Hf Hf O O O O O O O O Hf Hf Hf Hf O O O Be O O O Ho O O O Ho O O Be Be Ho O Ho Ho O O Be Be O O O Ho Be O", "tags": "100111110011010010000000101011011001100100010100000110010011110011111001221221222221111112221121211121212221121212221122112211212111221212221111111111111111111111111111111", "positions_angstrom": [[5.998, 5.859, 9.769], [6.033, 1.217, 6.316], [3.886, 8.082, 8.632], [3.678, 5.673, 11.832], [4.173, 4.874, 18.14], [0.772, 8.463, 12.312], [10.066, 0.501, 9.814], [6.86, 4.705, 10.491], [4.447, 2.524, 8.043], [1.002, 2.716, 5.28], [7.134, 5.509, 14.689], [8.658, 0.919, 13.112], [8.086, 0.843, 8.002], [1.78, 7.938, 9.96], [3.244, 1.565, 8.573], [6.092, 9.52, 7.849], [0.931, 3.199, 11.815], [9.304, 9.105, 8.051], [6.905, 5.936, 6.045], [1.547, 9.244, 5.883], [5.449, 5.414, 8.295], [9.769, 4.477, 8.512], [0.288, 3.91, 7.412], [2.596, 6.413, 6.006], [6.38, 2.307, 13.417], [10.462, 9.365, 5.604], [6.9, 2.056, 10.818], [6.982, 0.121, 7.019], [2.527, 4.855, 11.039], [4.729, 6.148, 10.715], [2.14, 1.703, 5.894], [8.447, 3.528, 12.282], [7.482, 8.239, 10.943], [4.805, 9.402, 8.82], [7.857, 9.764, 5.95], [8.839, 3.444, 9.438], [3.428, 9.197, 11.807], [8.753, 5.523, 7.822], [1.642, 5.239, 5.408], [3.09, 8.746, 16.067], [5.622, 3.816, 6.144], [9.032, 7.354, 5.988], [8.516, 5.862, 6.258], [8.02, 2.339, 13.424], [4.952, 2.414, 6.492], [2.107, 1.95, 11.62], [9.152, 8.893, 6.416], [4.192, 6.049, 5.987], [2.104, 0.169, 5.342], [2.278, 7.878, 5.301], [9.487, 4.816, 5.397], [2.804, 1.924, 10.121], [1.298, 0.659, 12.036], [5.515, 5.344, 6.66], [2.284, 7.912, 8.384], [5.36, 9.768, 10.236], [2.138, 6.531, 7.561], [2.01, 1.713, 7.53], [8.877, 10.34, 9.024], [2.172, 8.167, 11.565], [0.899, 4.746, 11.162], [7.778, 3.392, 10.686], [3.814, 0.082, 8.41], [1.738, 9.137, 7.487], [0.275, 5.014, 9.69], [8.545, 2.847, 14.895], [6.897, 7.224, 9.8], [5.284, 0.344, 12.534], [5.024, 9.461, 11.756], [0.465, 4.179, 5.822], [3.65, 2.209, 5.545], [6.258, 8.426, 12.089], [7.324, 10.076, 23.654], [2.076, 3.065, 23.671], [7.511, 8.341, 19.648], [2.076, 10.07, 23.659], [4.519, 6.562, 23.72], [2.234, 8.376, 19.566], [5.948, 3.066, 22.18], [9.763, 3.069, 23.717], [7.323, 3.073, 23.647], [0.703, 10.071, 22.188], [9.765, 6.573, 23.711], [0.545, 8.358, 18.268], [6.348, 8.373, 17.94], [6.654, 0.782, 17.778], [4.004, 1.237, 17.937], [3.755, 3.11, 17.17], [4.998, 6.654, 18.152], [2.076, 6.573, 23.67], [4.519, 3.06, 23.715], [0.705, 3.072, 22.196], [2.517, 4.97, 19.565], [8.731, 6.788, 19.663], [10.088, 4.82, 21.902], [5.016, 10.104, 18.261], [2.112, 8.318, 21.708], [0.902, 10.04, 20.096], [6.204, 10.08, 20.022], [0.715, 5.022, 15.001], [7.36, 8.32, 21.703], [10.291, 6.261, 18.422], [10.086, 8.322, 21.896], [1.016, 6.557, 20.108], [2.115, 4.823, 21.715], [8.618, 8.321, 23.285], [3.368, 1.313, 23.293], [7.492, 4.968, 19.512], [3.122, 4.559, 15.613], [7.362, 4.828, 21.698], [2.258, 1.264, 19.485], [4.519, 10.063, 23.718], [1.254, 1.021, 17.864], [9.765, 10.071, 23.71], [8.615, 1.32, 23.282], [7.359, 1.321, 21.696], [9.056, 9.975, 16.093], [6.149, 6.605, 20.04], [10.087, 1.324, 21.898], [4.832, 1.314, 21.896], [3.474, 10.004, 19.708], [5.099, 6.6, 16.055], [4.837, 4.817, 21.905], [3.368, 8.312, 23.293], [6.827, 5.663, 17.768], [5.197, 4.928, 14.915], [8.615, 4.82, 23.285], [7.579, 1.22, 19.422], [5.949, 10.066, 22.185], [9.346, 4.457, 18.878], [3.141, 3.066, 19.292], [0.403, 1.634, 15.506], [2.112, 1.325, 21.708], [4.835, 8.314, 21.902], [8.822, 9.85, 19.345], [7.325, 6.572, 23.664], [0.713, 2.903, 20.038], [0.706, 6.571, 22.193], [5.954, 6.567, 22.19], [3.371, 4.814, 23.298], [9.172, 1.384, 16.291], [4.382, 9.606, 15.522], [3.593, 8.451, 17.673], [3.516, 6.782, 19.646], [10.053, 3.07, 19.055], [9.333, 6.85, 16.77], [2.813, 6.917, 12.374], [9.138, 1.975, 18.295], [0.058, 8.407, 15.719], [1.413, 5.166, 17.939], [0.081, 5.708, 12.199], [4.417, 5.001, 13.099], [7.308, 7.18, 16.023], [6.761, 3.073, 19.848], [8.848, 7.858, 11.667], [6.142, 1.559, 12.028], [10.334, 9.583, 19.061], [9.285, 5.193, 14.009], [2.278, 7.34, 15.661], [4.555, 1.223, 14.464], [1.641, 3.135, 14.396], [2.84, 1.876, 15.746], [1.84, 9.802, 15.945], [10.082, 7.345, 12.523], [2.016, 5.711, 15.588], [5.269, 3.095, 15.849], [3.127, 2.252, 12.905], [7.949, 9.665, 10.241], [9.907, 10.233, 11.789], [1.625, 0.876, 16.333], [9.553, 7.334, 14.092]]}, "structure_after_r2SCAN": {"cell_angstrom": [10.5, 10.5, 29.0], "elements": "Si O O Si O O O O O O O O O O Si O O O O Si O Si O Si O O O Si O O Si O Si Si O O O O O Si O O Si Si Si Si Si O O O O O O Si Si O O O Si Si Si Si O O O O O O Si Si O O O O Hf O O Hf Hf O O Hf O O O O O Hf Hf O O Hf Hf O O Hf O O O O O Hf O O O Hf Hf Hf O O Hf O O O Hf O O O O O O O O Hf O Hf Hf Hf Hf O O O O O O O O Hf Hf Hf Hf O O O Be O O O Ho O O O Ho O O Be Be Ho O Ho Ho O O Be Be O O O Ho Be O", "tags": "100111110011010010000000101011011001100100010100000110010011110011111001221221222221111112221121211121212221121212221122112211212111221212221111111111111111111111111111111", "positions_angstrom": [[6.073, 5.869, 9.718], [6.033, 1.217, 6.316], [3.886, 8.082, 8.632], [3.755, 5.623, 11.637], [4.689, 4.843, 17.75], [0.884, 8.424, 12.446], [10.066, 0.48, 9.85], [6.872, 4.661, 10.42], [4.447, 2.524, 8.043], [1.002, 2.716, 5.28], [7.388, 5.488, 14.172], [8.753, 0.886, 13.246], [8.086, 0.843, 8.002], [1.818, 7.985, 10.003], [3.244, 1.565, 8.573], [6.092, 9.52, 7.849], [1.097, 3.222, 11.836], [9.304, 9.105, 8.051], [6.905, 5.936, 6.045], [1.547, 9.244, 5.883], [5.449, 5.414, 8.295], [9.769, 4.477, 8.512], [0.288, 3.91, 7.412], [2.596, 6.413, 6.006], [6.509, 2.331, 13.146], [10.462, 9.365, 5.604], [6.926, 1.984, 10.6], [6.982, 0.121, 7.019], [2.615, 4.85, 10.78], [4.811, 6.278, 10.628], [2.14, 1.703, 5.894], [8.604, 3.415, 12.002], [7.601, 8.228, 10.832], [4.805, 9.402, 8.82], [7.857, 9.764, 5.95], [8.835, 3.374, 9.277], [3.56, 9.079, 11.976], [8.753, 5.523, 7.822], [1.642, 5.239, 5.408], [3.436, 8.712, 15.6], [5.622, 3.816, 6.144], [9.032, 7.354, 5.988], [8.516, 5.862, 6.258], [8.131, 2.389, 13.218], [4.952, 2.414, 6.492], [2.181, 1.891, 11.582], [9.152, 8.893, 6.416], [4.192, 6.049, 5.987], [2.104, 0.169, 5.342], [2.278, 7.878, 5.301], [9.487, 4.816, 5.397], [2.817, 1.927, 10.089], [1.334, 0.615, 11.956], [5.515, 5.344, 6.66], [2.284, 7.912, 8.384], [5.354, 9.637, 10.251], [2.138, 6.531, 7.561], [2.01, 1.713, 7.53], [8.882, 10.352, 9.019], [2.262, 8.121, 11.612], [1.015, 4.722, 11.074], [7.789, 3.33, 10.509], [3.814, 0.082, 8.41], [1.738, 9.137, 7.487], [0.26, 4.983, 9.681], [8.728, 2.982, 14.608], [7.025, 7.191, 9.719], [5.476, 0.276, 12.447], [5.151, 9.35, 11.787], [0.465, 4.179, 5.822], [3.65, 2.209, 5.545], [6.448, 8.358, 12.065], [7.726, 10.028, 23.006], [2.478, 3.016, 23.023], [8.03, 8.358, 18.998], [2.478, 10.021, 23.011], [4.922, 6.513, 23.072], [2.611, 8.356, 18.942], [6.35, 3.017, 21.532], [10.166, 3.02, 23.069], [7.726, 3.024, 22.999], [1.105, 10.022, 21.54], [10.167, 6.524, 23.063], [0.968, 8.332, 17.587], [6.8, 8.343, 17.326], [7.07, 0.718, 17.037], [4.398, 1.224, 17.477], [4.152, 3.133, 16.793], [5.461, 6.654, 17.606], [2.478, 6.524, 23.022], [4.922, 3.011, 23.067], [1.108, 3.023, 21.548], [2.969, 5.058, 18.996], [9.172, 6.736, 19.07], [10.491, 4.771, 21.254], [5.398, 10.051, 17.608], [2.514, 8.269, 21.06], [1.314, 9.96, 19.519], [6.643, 10.045, 19.353], [0.972, 5.087, 14.845], [7.762, 8.271, 21.055], [10.684, 6.272, 17.786], [10.489, 8.273, 21.248], [1.432, 6.508, 19.476], [2.517, 4.774, 21.067], [9.02, 8.272, 22.637], [3.77, 1.264, 22.645], [7.924, 4.934, 18.84], [3.452, 4.516, 15.304], [7.764, 4.779, 21.05], [2.593, 1.165, 18.9], [4.921, 10.014, 23.07], [1.429, 0.544, 17.395], [10.167, 10.022, 23.062], [9.017, 1.272, 22.634], [7.761, 1.272, 21.048], [9.42, 9.725, 15.47], [6.618, 6.584, 19.412], [10.49, 1.275, 21.25], [5.234, 1.265, 21.248], [3.88, 9.961, 19.124], [5.439, 6.645, 15.521], [5.24, 4.768, 21.257], [3.77, 8.263, 22.645], [7.221, 5.61, 17.134], [5.511, 4.906, 14.515], [9.018, 4.771, 22.637], [7.969, 1.178, 18.734], [6.352, 10.017, 21.537], [9.794, 4.425, 18.161], [3.357, 3.069, 18.73], [0.626, 1.576, 15.078], [2.514, 1.276, 21.06], [5.238, 8.265, 21.254], [9.297, 9.864, 18.624], [7.727, 6.523, 23.016], [0.986, 2.74, 19.377], [1.108, 6.522, 21.545], [6.356, 6.518, 21.542], [3.773, 4.765, 22.65], [9.322, 1.158, 15.614], [4.79, 9.651, 15.269], [3.946, 8.404, 17.179], [3.98, 6.81, 19.131], [10.385, 2.987, 18.352], [9.62, 6.845, 16.237], [2.845, 6.776, 12.293], [9.47, 1.919, 17.58], [0.472, 8.255, 15.076], [1.988, 5.397, 17.249], [0.217, 5.708, 12.09], [4.549, 4.836, 12.782], [7.702, 7.308, 15.336], [7.172, 3.031, 19.181], [9.073, 7.918, 11.375], [6.206, 1.514, 11.825], [10.911, 9.847, 18.168], [9.537, 5.067, 13.876], [2.655, 7.302, 15.242], [4.76, 1.24, 14.279], [1.909, 3.21, 14.239], [3.025, 1.896, 15.54], [2.218, 9.767, 15.279], [10.121, 7.266, 12.336], [2.313, 5.638, 15.612], [5.619, 3.072, 15.453], [3.278, 2.147, 12.778], [7.908, 9.715, 10.212], [9.971, 10.18, 11.795], [1.839, 0.753, 15.859], [9.448, 7.248, 13.784]]}, "notes_on_the_results": {"known_limit": "Where our DFT code holds a lanthanide's 4f shell in the core, it uses pslibrary's PAW files with an added f projector. That projector was set by agreement with VASP, so a repeat in VASP isn't wholly independent. "}, "run_times": ["melt and quench of 2 cells with the learned potential PET-MAD, 64 runs (171 atoms): 2,297 to 5,352 s each on 4 vCPUs (AMD EPYC, Intel Xeon).", "r²SCAN relaxation in our DFT code, 128 runs (171 atoms): 134 to 730 s each on 16 vCPUs (AMD EPYC, Intel Xeon).", "HSE06 single point in our DFT code, 4 runs (171 atoms): 404 to 484 s each on 16 vCPUs (AMD EPYC)."]}